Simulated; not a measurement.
{"formula": "As2Te1.5Se1.5", "space_group": "C2/m", "property": "random alloy", "of": {"alloy": "As2(Te1-xSex)3", "x": 0.5}, "method": {"name": "r²SCAN+rVV10 on a special quasirandom cell of 90 atoms, at 0 K and without the entropy of mixing; the gap is HSE06's without spin–orbit coupling, self-consistent on one k-point, plus what a dense mesh adds in the end members, and with degenerate band edges averaged", "program": "The DFT code, and icet 4.0 for the arrangement", "known_error": "In our tests on 27 semiconductors to which it gave under 1 eV, HSE06 missed the measured gap by 0.2 eV on average; in 15 alloys, mostly of tetrahedral semiconductors, its bowing was 0.2 eV off on average."}, "notes": ["A point with no name holds a band edge of an end member, and in the alloy may lie on a valley's slope.", "The gap with spin–orbit coupling is HSE06's, less the 0.03 eV that the coupling takes from the end members' gaps in r²SCAN+rVV10, in proportion.", "The distances are means over each shared site's 3 nearest atoms.", "Te is spread evenly over 3 kinds of site, though real atoms may prefer one.", "The formation energy is relative to grey As, trigonal Se and trigonal Te.", "Coordinates of k are in the reciprocal axes of the conventional cell."], "values": {"band_gap_eV": 0.86, "band_gap_with_spin_orbit_eV": 0.83, "gap_type": "indirect", "valence_top_at": "near k = (1, 0.19, 0)", "conduction_bottom_at": "zone-boundary point k = (1, 0, −0.5)", "least_direct_gap_eV": 1.0, "gaps_to_the_conduction_edge_at_other_points_eV": {"near k = (0.62, 0, −0.49)": 0.89, "near k = (0.03, 0, 0.31)": 0.91, "near k = (0.26, 0, −0.47)": 0.94, "zone-boundary point k = (1, 0, 0)": 1.04}, "bowing_at_this_x_eV": 0.23, "end_members_gaps_in_this_structure_eV": {"As2Te3": 0.76, "As2Se3": 1.07}, "mixing_energy_meV_per_atom": 9.0, "interaction_parameter_eV_per_shared_site": 0.06, "formation_energy_eV_per_atom": -0.056, "density_g_per_cm3": 5.66, "volume_Å3_per_atom": 26.99, "volume_above_vegards_law_percent": 1.3, "mean_nearest_neighbour_distances_Å": {"As–Te": 2.81, "As–Se": 2.64}}, "measured": ["Measured on undoped As2Se1.5Te1.5 (alloy, amorphous): optical gap 0.94 eV (optical absorption edge)."], "structure": {"cell": {"a": 14.231, "b": 3.874, "c": 9.816, "beta": 94.03}, "sites": [["As", "4i", 0.1172, 0, 0.4354], ["As", "4i", 0.2948, 0, 0.8604], [{"Te": 0.5, "Se": 0.5}, "4i", 0.1304, 0, 0.9696], [{"Te": 0.5, "Se": 0.5}, "4i", 0.2753, 0, 0.3332], [{"Te": 0.5, "Se": 0.5}, "4i", 0.4649, 0, 0.7094]], "relaxed_in": "r²SCAN+rVV10", "starting_structure": "one between the relaxed As2Te3 and As2Se3, both begun in the structure of As2Te3, which is a measured one from the Crystallography Open Database"}, "ground_state": {"method": "r²SCAN+rVV10", "program": "dft", "energy_above_hull_meV_per_atom": 16}, "notes_on_the_results": {"notes": ["Among measured and predicted phases the hull is of As2Se3 (P2_1/c) and As2Te3 (C2/m), and lies 7 meV per atom below the end members in this structure, from which the mixing energy is taken.", "The structure is the supercell's average, in As2Te3's symmetry, and the atoms lie up to 0.22 Å from its sites. A learned potential took the relaxation's first steps, and DFT finished it."]}, "run_times": {"this_property": ["r²SCAN+rVV10 single point, 3 runs (10 atoms): from 8 s (36 k-points, spin-polarised) to 34 s (40 k-points, spin-polarised) on 4 vCPUs, summing to 59 s.", "r²SCAN+rVV10 relaxation, 2 runs (10 atoms): 13 s (120 k-points, 6 steps) and 37 s (81 k-points, 10 steps) on 16 vCPUs (AMD EPYC).", "r²SCAN+rVV10 relaxation (10 atoms, 40 k-points, 7 steps): 20 s on 4 vCPUs (Intel Xeon Gold 6455B).", "r²SCAN+rVV10 single point with band energies, 4 runs (10 atoms, 96 k-points): from 14 s (bands at 26 k-points) to 33 s (bands at 70 k-points) on 4 vCPUs, summing to 92 s.", "r²SCAN+rVV10+SOC single point with band energies, 2 runs (10 atoms, 48 k-points): 3 s (bands at 14 k-points) and 4 s (with a search for the band edges over many further k-points) on one H100 GPU.", "The learned potential PET-MAD, first guess at the structure, which DFT may not use (10 atoms): 13 s on 4 vCPUs (AMD EPYC).", "r²SCAN+rVV10 single point, 4 runs (10 atoms): from 12 s (72 k-points) to 20 s (40 k-points, spin-polarised) on 4 vCPUs (AMD EPYC), summing to 65 s.", "r²SCAN+rVV10 relaxation, 5 runs: from 9 s (10 atoms, 160 k-points, 2 steps) to 4.8 min (90 atoms, 2×2×2 k-mesh, 10 steps) on 16 vCPUs (AMD EPYC), summing to 5.7 min.", "r²SCAN+rVV10 single point with band energies, 4 runs: from 6 s (10 atoms, 108 k-points, bands at 35 k-points) to 2.0 min (90 atoms, 1 k-point, bands at 11 k-points) on 16 vCPUs, summing to 2.4 min.", "r²SCAN+rVV10 single point with band energies, 2 runs (10 atoms, 9 k-points, bands at 9 k-points): 8 to 9 s each on 4 vCPUs (AMD EPYC).", "The learned potential PET-MAD, relaxations of the shaken end members, with the choice of their supercell (90 atoms): 55 s on 4 vCPUs (AMD EPYC).", "HSE06 single point with band energies, 4 runs (10 atoms, bands at 9 k-points): from 33 s (60 k-points) to 44 s (9 k-points) on 16 vCPUs (AMD EPYC), summing to 2.7 min.", "icet and the learned potential PET-MAD, search for a special quasirandom structure, and its relaxation to start DFT from (90 atoms): 64 s on 4 vCPUs (Intel Xeon).", "r²SCAN+rVV10+SOC single point with band energies, 2 runs (10 atoms, 9 k-points, bands at 9 k-points): 10 s each on 16 vCPUs (AMD EPYC).", "HSE06 single point with unfolded bands (90 atoms, 1 k-point, bands at 8 k-points): 2.8 h on 32 vCPUs (AMD EPYC).", "Together these used 92 vCPU-hours and 7 s of an H100.", "Of these, the runs added for a random alloy's supercell (methods run: r²SCAN+rVV10, a learned potential, HSE06, r²SCAN+rVV10+SOC) used 92 vCPU-hours.", "A calculation may also rest on runs that weren't added for it.", "Its runs, timed or not, include those on its pure end members."]}}